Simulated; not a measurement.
{"formula": "MgTi2O5", "space_group": "Cmcm", "property": "point defect", "of": {"defect": "Nd on Mg's site"}, "method": {"name": "r²SCAN supercell at one k-point, searched from several starting structures in PBEsol, relaxed in VASP, given its energies by single points in our DFT code, corrected for its size, and set against HSE06's band edges, with the 4f electrons of Nd held in the core, as many as Nd³⁺ has", "program": "VASP 6.6.1 for the supercells' structures, with our DFT code for their energies, our DFT code for the band edges and the permittivity, and pydefect 0.10.1 for the correction", "known_error": "This sort of defect wasn't checked systematically, but donors' levels deeper than 0.1 eV were 0.4 eV from measured ones on average, and anion vacancies' 0.6 eV; any level at which the 4f shell of Nd gains or loses an electron is missing, and so is any charge that needs one; formation energies were 0.5 eV off for Schottky and Frenkel pairs, nearly all in halides, and a like calculation of neutral oxygen vacancies was 0.8 eV off. All those tests but the oxygen vacancies' had VASP's energies for the supercells, and not our DFT code's. The cells weren't relaxed again in our DFT code, which would usually change the energies only slightly."}, "notes": ["Charges from +1 to −1 were calculated, in a supercell of 80 atoms whose images lie 9.7 Å apart. There, at one mean-value k-point, away from Γ, VASP relaxed eight defect structures with PBEsol, and then, with r²SCAN, the best at each charge that the defect held. A relaxation stops, often at its first step in the second functional, once it is predicted to gain under 4 meV more in the first or 8 meV in the second, and that gain is counted. One that runs out of steps may have up to 50 meV left. The size correction (after Kumagai and Oba) uses a static permittivity of 19 to 27 by axis.", "The 4f electrons of Nd are held in the core, so any band edge, level or trapping that they would bring is left out.", "Only the nearest neighbours are listed, so longer bonds may be left out. In such a compound of Ti, HSE06's gap may be too wide as well as too narrow, and the levels' depths err with it. The edges' error also passes into the formation energies of charged states, and of those with a shallow or localised carrier.", "The remaining notes are on the crystal's structure and ground state.", "In a wide-gap oxide of Ti, V, Nb, Ta, Mo or W, the gap in r²SCAN is typically 0 to 15% below the measured edge of absorption, by our tests."], "caution": "Some of these results are doubtful; see the notes after them.", "structure": {"cell": {"a": 3.729, "b": 9.725, "c": 10.015}, "sites": [["Mg", "4c", 0, 0.196, 0.25], ["Ti", "8f", 0, 0.1328, 0.5672], ["O", "4c", 0, 0.7832, 0.25], ["O", "8f", 0, 0.0465, 0.113], ["O", "8f", 0, 0.3137, 0.0623]], "relaxed_in": "r²SCAN", "starting_structure": "a calculated one from the Materials Project"}, "values": {"host_band_gap_eV": 4.48, "stable_charges": [1], "further_charges_may_be_stable": true, "transition_levels": [], "formation_energy_with_fermi_level_at_valence_band_top_eV": {"+1": -1.7}, "formation_energy_with_fermi_level_in_mid_gap_eV": 0.55, "growth_for_these_energies": {"favours_the_defect": "most", "chemical_potentials_from_elements_at_0_K_eV": {"Nd": -4.05, "Mg": -2.36}, "in_equilibrium_with": ["solid MgTiO₃ from the Materials Project", "solid Mg₁₁Ti₂₅O₆₀ from the Materials Project", "solid Nd₂Ti₄O₁₁ from the Materials Project"]}}, "ground_state": {"method": "r²SCAN", "program": "our DFT code", "energy_above_hull_meV_per_atom": 0, "magnetic_order": "none"}, "notes_on_the_results": {"notes": ["Aligned by the mean electrostatic potential, HSE06's valence-band top lies 0.66 eV below r²SCAN's, and its conduction-band bottom 0.58 eV above r²SCAN's, whose gap is 3.24 eV with the supercell's settings. Unless it is said below, a deep level stays put while those edges move, so its depth changes by that edge's shift.", "The formation energies and levels are from single points in our DFT code with r²SCAN, at the same k-point, on the structures that VASP relaxed: the perfect cell's and the defect's at a charge of +1, and also as the trapped electron distorts it. The elements' energies are our DFT code's too, as the chemical potentials are. The structures, the spins, the orbitals that decide which states count and the relaxation that follows a capture are VASP's. So are r²SCAN's own gap and band edges above, and the energy by which the perfect crystal traps a carrier, which therefore compares only roughly with the energies here. Our DFT code holds the 4f electrons of Nd in the core too, with an f projector that was set by agreement with VASP.", "It isn't known whether the defect can turn negative.", "At a charge of +1, it has 6 O at 2.19 to 2.36 Å, where Mg had 6 O at 2.00 to 2.20 Å. At a charge of 0 the defect has the localised electron. 54% of its orbital is on one Ti, with 18% in all on two more Ti nearby. The first Ti's 6 bonds to O, of 1.80 to 2.20 Å, change by between −0.01 and +0.05 Å.", "The following capture's numbers are only for information, and aren't settled, since the energy of one of its two charges isn't. At a charge of 0 the defect can capture a hole from the valence-band top, which frees 4.13 eV. The atoms then move, by 1.0 amu^½ Å in mass-weighted distance, and give 0.55 eV to phonons, so the emission peaks at 3.58 eV. Of that relaxation, 0.28 eV is the correction for the cell's size, mostly for the ions' polarisation beyond it. The motion and its forces are only those within the cell. By the forces that set off that motion, the phonons' mean energy is 81 meV, and so the Huang–Rhys factor is 6.8. That makes the band 0.50 eV wide at half its height in the cold, and 0.52 eV at 300 K. The two states' parabolas cross 5.8 eV up, which is the classical barrier to capture without light. Any error in HSE06's gap passes into these energies.", "An electron traps itself beside it by 0.37 eV, and in the perfect crystal by 0.24 eV, both by VASP, so the defect hardly binds it, and the energy and levels at a charge of 0 aren't counted.", "These numbers aren't settled, and are only for information. With the Fermi level at the valence-band top, the formation energy came out at 2.44 eV at a charge of 0. A localised carrier's energy is from an orbital of the distorted cell without it, and moves with its band edge from r²SCAN to HSE06. Counted from the valence-band top, the runs put the level (+1/0) at 4.13 eV.", "O₂ is taken as no richer than at 1000 K and 1 bar, and all else is at 0 K. With the Fermi level less than 1.70 eV above the valence-band top its energy is below zero, so it would form until it had pushed the Fermi level back."]}, "run_times": {"this_property": ["Our DFT code, r²SCAN single point, 2 runs: 5 s (16 atoms, 48 k-points) and 43 s (80 atoms, 1 k-point) on 4 vCPUs.", "Our DFT code, r²SCAN single point, 2 runs (80 atoms, 1 k-point, charged cell): 14 s each on 16 vCPUs (Intel Xeon).", "Our DFT code, HSE06 single point with band energies (16 atoms, 30 k-points, bands at 3 k-points): 40 s on 16 vCPUs (AMD EPYC).", "Our DFT code, r²SCAN single point with band energies, 2 runs (16 atoms, 108 k-points): 7 s (bands at 4 k-points) and 12 s (bands at 15 k-points) on 4 vCPUs.", "Our DFT code, r²SCAN DFPT Γ-point phonons, permittivity and Born charges with their ground state (16 atoms, 48 k-points, further k-points of its own for the field's response): 28 s on 16 vCPUs (AMD EPYC).", "pydefect, finite-size charge corrections, 15 runs: 2 to 5 s each on 4 vCPUs (AMD EPYC), summing to 46 s.", "Its runs, timed or not, include those on the perfect crystal, and any on an element, but not those behind its hull of competing phases."]}}